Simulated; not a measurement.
{"formula": "Cs9InO4", "space_group": "I4/mcm", "property": "band gap", "method": {"name": "HSE06, without phonons or spin–orbit coupling", "program": "dft", "known_error": "In our tests HSE06 left no gap in two magnets that are measured to have one of about 1 eV or more."}, "notes": ["The calculation keeps the crystal's symmetry, so it could miss a gap that needs orbitals or charges to order, or atoms to pair."], "caution": "Some of these results are doubtful; see the notes after them.", "structure": {"cell": {"a": 15.632, "c": 12.847}, "sites": [["Cs", "4c", 0, 0, 0], ["Cs", "8h", 0.0797, 0.5797, 0], ["Cs", "8h", 0.3334, 0.8334, 0], ["Cs", "16j", 0.2738, 0, 0.25], ["In", "4b", 0, 0.5, 0.25], ["O", "16l", 0.0748, 0.5748, 0.3483]], "relaxed_in": "r²SCAN+rVV10", "starting_structure": "a calculated one from the Open Quantum Materials Database"}, "values": {"band_gap_eV": 0.0}, "ground_state": {"method": "r²SCAN+rVV10", "program": "dft", "energy_above_hull_meV_per_atom": 0, "band_gap_eV": 0.0, "magnetic_order": "ferromagnetic", "kind_of_order_is_decided_in_this_method": false}, "notes_on_the_results": {"notes": ["Neither spin has a gap at the Fermi level in HSE06.", "HSE06's run for the gap ends with other moments than the ground state's: the net moment per formula unit goes from 0.92 to 0.23 μB.", "The remaining notes are on the crystal's structure and ground state.", "The magnetic order is undecided, since no order with opposed spins was tried. DFT often gives a metal weak moments that the real one lacks, so this one's may not be real."]}, "run_times": {"this_property": ["HSE06 single point with band energies (28 atoms, 4 k-points, bands at 6 k-points, spin-polarised): 25 min on 32 vCPUs (AMD EPYC)."]}}